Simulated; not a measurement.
{"formula": "LaPd2Zn4", "space_group": "P4_2/mnm", "property": "optical response and colour of a metal", "method": {"name": "r²SCAN", "program": "dft", "known_error": "In our tests on 21 metals, its reflectance near 633 nm missed the measured one by 4 percentage points in the median, but by 19 to 28 in copper, TiN and AuAl₂, and in an earlier test by 38 in VN."}, "notes": ["The spectrum is that of independent particles, without local fields or spin–orbit coupling. The free electrons' damping isn't calculated, but taken as 0.1 eV. The transitions between bands are smeared by 0.1 eV, and their lifetimes, which would smooth peaks and dips, are left out.", "A reflectance is a flat surface's at normal incidence, and the colour is that of its mirror reflection in daylight. They and ε are means over polarisations. The film is free-standing and has that mean ε, and the sunlight is AM1.5G. The sphere is far smaller than the wavelength, and a value for a range is a mean over photon energy.", "r²SCAN misplaces the f levels of La, so the transitions from or to them are unreliable.", "The lowest plasmon is taken as the first energy at which ε₁ rises through zero with an ε₂ under 2, or under 5 if that zero is sharp. The strongest peak of energy loss can lie far higher. Over 8 eV ε₁ often grazes zero, so the plasmon can be many eV wide, and another zero could have counted. Its energy hasn't been tested against measurement."], "structure": {"cell": {"a": 7.576, "c": 4.254}, "sites": [["La", "2a", 0, 0, 0], ["Pd", "4f", 0.2749, 0.2749, 0], ["Zn", "8i", 0.1462, 0.592, 0]], "relaxed_in": "r²SCAN", "starting_structure": "a calculated one from the Alexandria database"}, "values": {"unscreened_plasma_energy_of_free_electrons_eV": 4.58, "least_unscreened_plasma_energy_over_polarisations_eV": 4.02, "polarisation_of_plasmon_and_onset": "along c", "lowest_plasmon_eV": 11.92, "interband_onset_eV": null, "reflectance_percent": {"450 nm": 53, "550 nm": 56, "633 nm": 59, "650 nm": 59}, "permittivity_at_633_nm": {"ε1": -5.0, "ε2": 20}, "interband_ε2": {"0.5 eV": 65, "0.75 eV": 43, "1 eV": 35, "1.25 eV": 25, "1.5 eV": 20, "2 eV": 19, "3 eV": 13, "5 eV": 6.3}, "plasmonic_quality_−ε1/ε2_at_633_nm": 0.25, "colour_CIELAB": {"L*": 80, "a*": 1, "b*": 3, "C*": 3}, "sunlight_absorbed_by_an_opaque_piece_percent": 38, "daylight_through_a_10_nm_film_percent": 26, "width_of_hyperbolic_range_eV": 0.0, "absorption_of_a_small_sphere_in_water_um2_per_um3": {"400 to 700 nm": 17, "700 to 1350 nm": 5.5}, "mean_interband_ε2_from_800_to_2500_nm": 35}, "ground_state": {"method": "r²SCAN", "program": "dft", "energy_above_hull_meV_per_atom": 0, "magnetic_order": "none"}, "notes_on_the_results": {"notes": ["The free electrons' plasma energy is 4.58 eV (4.0 across c and 5.5 along c). The plasmon is given for light polarised along c, where the crystal conducts best. With the transitions between bands, the lowest plasmon lies at 11.92 eV, where that polarisation's ε₁ rises through zero and ε₂, with the free electrons' part, is 1.1.", "For light polarised along c, the ε₂ of the transitions between bands is already over 1 at 0.3 eV, the lowest energy that is looked at, so no onset is given. A clear window, in which it stays under 1 just above the plasmon, is looked for only where the plasmon lies under 5 eV.", "At 633 nm, depending on the polarisation, it reflects 58% across c and 62% along c, a contrast of 4 points.", "The absorption of a small sphere of it in water has no strong, clear peak between 0.5 and 5 eV, but rises to 83 μm² per μm³ by 5 eV. The sphere's plasmon needs ε₁ near −3.5 and a small ε₂."]}, "run_times": {"this_property": ["r²SCAN single point with independent-particle optics (14 atoms, 224 k-points, 112-point k-mesh for the optics, 213 bands, k·p interpolation between the k-points): 2.8 min on 4 vCPUs (AMD EPYC)."]}}